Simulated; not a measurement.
{"material": "P2₁3 CoSi(100) on Pm-3m TiIr₃(100)", "family": "joints between two conductors", "design": {"substrate": "TiIr3", "film": "CoSi", "fit": 1}, "method": "One abrupt interface between two stoichiometric slabs in vacuum, at 0 K, with the film strained to the substrate. Indices are on the axes of each space group's standard setting. Each crystal was relaxed beforehand in r²SCAN+rVV10 in VASP. The learned potential PET-MAD ranked its faces and endings, and with D3 chose the arrangement, and but for magnetic metals and some other magnets set the film's thinning and inner displacements and each slab's far face, which DFT holds as they are. r²SCAN+rVV10 in our DFT code (PAW, 480 eV, dipole correction) relaxed up to 6 Å on each side of the interface, and the same atoms of each slab alone, for up to three pairs of endings. The values are those of the pair with the highest work of separation less the cost of its two cuts, which is the potential's less what the bare slabs gain in DFT.", "check_against_measurements": {"summary": "The works were compared with published values for 30 pairs. The 6 pairs of solid elements, whose values rest on estimated surface energies, were 0.27 J/m² off (root mean square), but the 24 of a metal on a carbide, nitride or boride, mostly measured as liquid drops and then raised by 28% (the median by which the solid metals' calculated surface energies exceed their liquids' measured surface tensions), were 1.3 J/m² too high on average, and their differences hardly beat predicting none (1.15 against 1.26 J/m²). The work functions of 41 faces, nearly all of elements, were 0.31 eV off, and 0.11 eV too low on average. Works between other compounds, and the distance, are unchecked. About a fifth of the library was added after this comparison: most of its magnets, ordered alloys and semimetals, every crystal of over 24 atoms, and those with Pr, Nd or a noble gas.", "properties": {"work of separation": {"bar": "missed, with an error in a change of 1.18 J/m², against a bar of 0.45 and 1.44 for predicting no change", "least_change_taken_as_resolved": "1.45 J/m²"}, "contact potential": {"bar": "missed, with an error in a change of 0.41 eV, against a bar of 0.30 and 0.82 for predicting no change", "least_change_taken_as_resolved": "0.45 eV"}}}, "warnings": ["Nothing tests how far the two crystals would react in time, or whether this interface could be grown. Other faces, endings or oxygen contents can give very different values."], "substrate": {"formula": "TiIr3", "space_group": "Pm-3m", "lattice_lengths_A": [3.841, 3.841, 3.841], "face": "(100)", "cells_in_the_ending": 1, "outer_planes_before_relaxing": "TiIr, Ir₂ at 1.9 Å", "on_the_relaxed_bare_face": "each element's outermost atom lies at a depth of 0.0 Å for Ir and 0.1 Å for Ti", "bare_work_function_eV": 5.08}, "film": {"formula": "CoSi", "space_group": "P2_13", "lattice_lengths_A": [4.376, 4.376, 4.376], "face": "(100)", "cells_in_the_ending": 1, "outer_planes_before_relaxing": "CoSi, CoSi at 0.9 Å, CoSi at 2.2 Å", "on_the_relaxed_bare_face": "each element's outermost atom lies at a depth of 0.0 Å for Si and 0.0 Å for Co", "note": "The lattice lengths are the unstrained crystal's, and the bare levels the strained film's.", "bare_work_function_eV": 4.6}, "fit": "4 cells of CoSi(100) on 5 of TiIr₃(100), with [001] along [012], in 73.8 Å² and 156 atoms; the film is strained by −1.9% and −1.9% in the plane and +1.7% along its normal", "values": {"work_of_separation_J_per_m2": 4.58, "shortest_distance_across_A": 2.27, "contact_potential_eV": -0.48}, "standard_errors": {"work_of_separation_J_per_m2": 0.01, "contact_potential_eV": 0.03}, "definitions": {"work_of_separation_J_per_m2": "The energy to part the interface into two relaxed slabs, with the film still strained.", "shortest_distance_across_A": "The shortest distance between an atom of the substrate and one of the film.", "contact_potential_eV": "The film's work function less the substrate's, on the bare faces that join.", "standard_errors": "Rough allowances for tied endings, a field in a slab, charge in r²SCAN's bands or a semimetal's gap on the k-mesh. They aren't statistical, and leave out the method's own error."}, "search": ["the learned potential PET-MAD, with D3's dispersion, relaxed 32 placings of 2 pairs of endings, and has a work of separation of 4.79 J/m² for this one", "TiIr₃ ends, before relaxing and in one cell of its face, in TiIr, Ir₂ at 1.9 Å", "CoSi ends, before relaxing and in one cell of its face, in CoSi, CoSi at 0.9 Å, CoSi at 2.2 Å", "CoSi is chiral, and the search may have laid it in either hand"], "other_endings": ["in the same DFT with TiIr₃ ending in Ir₂, TiIr at 1.9 Å, which ranks 0.01 J/m² behind: contact potential −0.55 eV and work of separation 4.56 J/m², with a bare work function of 5.15 eV for TiIr₃ and Si–Ir nearest across (its joined cell's furthest atom, of Si, moved 0.33 Å)", "another pair of endings ties with the first, in this ranking or in the potential's alone, so its values could have come first"], "bonding": "shortest distance across 2.27 Å (Si–Ir, the film's atom first); contacts within 1.17 times their covalent radii and 0.7 Å of both atoms' shortest: Si–Ir 10.8 per nm² at 2.27–2.88 Å, Co–Ir 9.5 per nm² at 2.28–2.88 Å, Co–Ti 8.1 per nm² at 2.33–3.23 Å, Si–Ti 12.2 per nm² at 2.47–3.07 Å", "structure": {"cell_A": [[3.841, 7.682, 0.0], [-7.682, 3.841, 0.0], [0.0, 0.0, 38.4]], "symbols": "Ir Ir Ti Ir Ir Ir Ti Ir Ir Ir Ti Ir Ir Ir Ti Ir Ir Ir Ti Ir Ir Ir Ti Ir Ir Ir Ti Ir Ir Ir Ti Ir Ir Ir Ti Ir Ir Ir Ti Ir Ir Ir Ti Ir Ir Ir Ti Ir Ir Ir Ti Ir Ir Ir Ti Ir Ir Ir Ti Ir Co Si Si Co Co Si Si Co Co Si Si Co Co Si Si Co Co Si Si Co Co Si Si Co Co Si Si Co Co Si Si Co Co Si Si Co Co Si Si Co Co Si Si Co Co Si Si Co Co Si Si Co Co Si Si Co Co Si Si Co Co Si Si Co Co Si Si Co Co Si Si Co Co Si Si Co Co Si Si Co Co Si Si Co Co Si Si Co Co Si Si Co Co Si Si Co", "substrate_atoms": 60, "positions_from_the_learned_potential_A": [[-3.84, 5.76, 7.56], [-1.91, 3.84, 7.56], [-3.84, 3.84, 9.38], [-1.92, 5.76, 9.36], [-3.84, 5.76, 11.31], [-1.92, 3.84, 11.31], [-3.83, 3.85, 13.19], [-1.92, 5.75, 13.25], [-3.82, 5.77, 15.2], [-1.91, 3.83, 15.22], [-3.84, 3.77, 16.92], [-1.95, 5.84, 17.23], [-3.84, 9.6, 7.56], [-1.91, 7.68, 7.56], [-3.84, 7.68, 9.38], [-1.92, 9.6, 9.36], [-3.84, 9.6, 11.31], [-1.92, 7.68, 11.31], [-3.84, 7.68, 13.18], [-1.91, 9.59, 13.23], [-3.85, 9.6, 15.13], [-1.95, 7.69, 15.16], [-3.84, 7.74, 17.06], [-1.97, 9.72, 17.0], [0.0, 1.92, 7.56], [-5.76, 3.84, 7.56], [-7.68, 3.84, 9.38], [-5.76, 5.76, 9.36], [0.0, 1.92, 11.31], [-5.76, 3.84, 11.31], [3.84, 7.68, 13.17], [-5.76, 5.77, 13.22], [-0.01, 1.93, 15.16], [-5.76, 3.86, 15.08], [0.0, 0.1, 16.94], [-5.75, 5.71, 17.08], [0.0, 5.76, 7.56], [-5.76, 7.68, 7.56], [0.0, 3.84, 9.38], [1.92, 5.76, 9.36], [0.0, 5.76, 11.31], [-5.76, 7.68, 11.31], [0.0, 3.84, 13.18], [1.91, 5.76, 13.24], [-0.02, 5.77, 15.14], [-5.73, 7.64, 15.12], [0.09, 3.87, 16.89], [1.93, 5.71, 16.99], [-3.84, 1.92, 7.56], [1.93, 7.68, 7.56], [0.0, 7.68, 9.38], [-1.92, 1.92, 9.36], [-3.84, 1.92, 11.31], [1.92, 7.68, 11.31], [-0.0, 7.69, 13.18], [-1.92, 1.93, 13.25], [0.02, 9.58, 15.17], [1.91, 7.69, 15.17], [-0.07, 7.63, 16.9], [-1.93, 1.81, 17.31], [-0.03, 0.48, 30.77], [-5.43, 4.08, 30.84], [0.88, 2.42, 30.17], [-2.55, 9.88, 29.92], [-6.21, 4.55, 28.64], [-4.63, 2.81, 28.66], [-3.32, 10.26, 27.82], [-3.74, 4.7, 27.74], [-0.06, 0.47, 26.48], [-5.48, 4.14, 26.43], [0.88, 2.45, 25.61], [-2.54, 9.91, 25.56], [-6.21, 4.55, 24.26], [-4.64, 2.81, 24.22], [-3.31, 10.26, 23.4], [-3.74, 4.71, 23.35], [-0.04, 0.46, 22.08], [-5.46, 4.12, 21.98], [0.88, 2.44, 21.2], [-2.51, 9.91, 21.13], [-6.26, 4.52, 19.83], [-4.73, 2.8, 19.51], [-3.35, 10.14, 18.96], [-3.84, 4.78, 19.01], [1.89, 4.32, 30.77], [-3.51, 7.92, 30.84], [2.8, 6.26, 30.17], [-4.47, 6.04, 29.92], [-4.29, 8.4, 28.64], [-2.71, 6.65, 28.66], [-5.24, 6.42, 27.82], [-1.82, 8.55, 27.74], [1.86, 4.31, 26.48], [-3.56, 7.98, 26.43], [2.8, 6.29, 25.61], [-4.46, 6.07, 25.56], [-4.29, 8.39, 24.26], [-2.72, 6.65, 24.22], [-5.23, 6.42, 23.41], [-1.82, 8.55, 23.35], [1.87, 4.3, 22.09], [-3.54, 7.99, 22.02], [2.8, 6.29, 21.2], [-4.45, 6.09, 21.2], [-4.32, 8.39, 19.9], [-2.74, 6.59, 19.67], [-5.31, 6.54, 19.15], [-1.74, 8.41, 19.04], [-3.87, 2.4, 30.77], [-1.59, 2.16, 30.84], [-2.96, 4.34, 30.17], [1.29, 7.96, 29.92], [-2.37, 2.63, 28.64], [-0.79, 0.89, 28.66], [0.52, 8.34, 27.82], [0.1, 2.78, 27.74], [-3.9, 2.39, 26.48], [-1.64, 2.21, 26.43], [-2.96, 4.37, 25.61], [1.3, 7.99, 25.56], [-2.37, 2.63, 24.26], [-0.8, 0.89, 24.22], [0.53, 8.33, 23.41], [0.1, 2.79, 23.35], [-3.9, 2.37, 22.09], [-1.63, 2.23, 22.01], [-2.98, 4.38, 21.19], [1.32, 8.01, 21.2], [-2.44, 2.66, 19.92], [-0.82, 0.89, 19.7], [0.51, 8.48, 19.13], [0.09, 2.76, 19.0], [-1.95, 6.24, 30.77], [0.33, 6.0, 30.84], [-1.04, 8.18, 30.17], [-0.63, 4.12, 29.92], [-0.45, 6.48, 28.64], [1.13, 4.73, 28.66], [-1.4, 4.5, 27.82], [2.02, 6.63, 27.74], [-1.98, 6.23, 26.48], [0.28, 6.06, 26.43], [-1.04, 8.21, 25.61], [-0.62, 4.15, 25.56], [-0.45, 6.47, 24.26], [1.12, 4.73, 24.22], [-1.39, 4.5, 23.4], [2.03, 6.63, 23.35], [-1.97, 6.21, 22.08], [0.3, 6.04, 21.98], [-1.03, 8.18, 21.21], [-0.6, 4.16, 21.13], [-0.47, 6.43, 19.85], [1.07, 4.76, 19.49], [-1.49, 4.38, 18.97], [2.0, 6.76, 19.06]], "relaxed_positions_A": [[-3.84, 5.76, 7.56], [-1.91, 3.84, 7.56], [-3.84, 3.84, 9.38], [-1.92, 5.76, 9.36], [-3.84, 5.76, 11.31], [-1.92, 3.84, 11.31], [-3.83, 3.85, 13.2], [-1.92, 5.76, 13.23], [-3.83, 5.77, 15.19], [-1.91, 3.83, 15.22], [-3.82, 3.76, 16.92], [-1.96, 5.82, 17.2], [-3.84, 9.6, 7.56], [-1.91, 7.68, 7.56], [-3.84, 7.68, 9.38], [-1.92, 9.6, 9.36], [-3.84, 9.6, 11.31], [-1.92, 7.68, 11.31], [-3.84, 7.68, 13.18], [-1.92, 9.6, 13.21], [-3.86, 9.61, 15.14], [-1.96, 7.69, 15.16], [-3.84, 7.74, 17.06], [-1.97, 9.69, 16.99], [0.0, 1.92, 7.56], [-5.76, 3.84, 7.56], [-7.68, 3.84, 9.38], [-5.76, 5.76, 9.36], [0.0, 1.92, 11.31], [-5.76, 3.84, 11.31], [3.83, 7.68, 13.18], [-5.75, 5.76, 13.2], [-0.01, 1.92, 15.16], [-5.76, 3.86, 15.11], [0.01, 0.1, 16.95], [-5.75, 5.72, 17.07], [0.0, 5.76, 7.56], [-5.76, 7.68, 7.56], [0.0, 3.84, 9.38], [1.92, 5.76, 9.36], [0.0, 5.76, 11.31], [-5.76, 7.68, 11.31], [0.0, 3.84, 13.19], [1.92, 5.76, 13.21], [-0.01, 5.76, 15.16], [-5.73, 7.65, 15.14], [0.05, 3.87, 16.88], [1.93, 5.73, 17.0], [-3.84, 1.92, 7.56], [1.93, 7.68, 7.56], [0.0, 7.68, 9.38], [-1.92, 1.92, 9.36], [-3.84, 1.92, 11.31], [1.92, 7.68, 11.31], [0.0, 7.69, 13.19], [-1.91, 1.92, 13.22], [0.01, 9.58, 15.15], [1.92, 7.69, 15.17], [-0.1, 7.65, 16.89], [-1.94, 1.77, 17.31], [-0.03, 0.48, 30.81], [-5.43, 4.08, 30.88], [0.89, 2.42, 30.21], [-2.55, 9.88, 29.97], [-6.2, 4.55, 28.68], [-4.63, 2.8, 28.7], [-3.31, 10.26, 27.87], [-3.74, 4.7, 27.79], [-0.05, 0.46, 26.52], [-5.47, 4.13, 26.48], [0.89, 2.44, 25.65], [-2.53, 9.91, 25.6], [-6.2, 4.55, 24.31], [-4.63, 2.8, 24.26], [-3.3, 10.26, 23.43], [-3.73, 4.71, 23.38], [-0.04, 0.46, 22.09], [-5.46, 4.12, 21.99], [0.88, 2.43, 21.21], [-2.51, 9.9, 21.13], [-6.27, 4.53, 19.81], [-4.73, 2.8, 19.53], [-3.34, 10.12, 18.94], [-3.84, 4.79, 19.01], [1.89, 4.32, 30.81], [-3.5, 7.92, 30.88], [2.81, 6.26, 30.21], [-4.47, 6.04, 29.97], [-4.28, 8.39, 28.68], [-2.71, 6.64, 28.7], [-5.23, 6.42, 27.87], [-1.82, 8.54, 27.79], [1.87, 4.31, 26.52], [-3.55, 7.97, 26.48], [2.81, 6.28, 25.65], [-4.45, 6.07, 25.6], [-4.28, 8.39, 24.31], [-2.71, 6.65, 24.26], [-5.23, 6.41, 23.44], [-1.81, 8.55, 23.38], [1.87, 4.29, 22.1], [-3.54, 7.98, 22.04], [2.81, 6.29, 21.22], [-4.46, 6.08, 21.19], [-4.34, 8.39, 19.91], [-2.74, 6.6, 19.68], [-5.3, 6.55, 19.13], [-1.76, 8.42, 19.04], [-3.87, 2.4, 30.81], [-1.58, 2.16, 30.88], [-2.96, 4.34, 30.21], [1.29, 7.96, 29.97], [-2.36, 2.63, 28.68], [-0.79, 0.88, 28.7], [0.53, 8.34, 27.87], [0.1, 2.78, 27.79], [-3.9, 2.39, 26.52], [-1.63, 2.21, 26.48], [-2.95, 4.36, 25.65], [1.31, 7.99, 25.6], [-2.36, 2.63, 24.31], [-0.79, 0.88, 24.26], [0.54, 8.33, 23.44], [0.11, 2.79, 23.38], [-3.9, 2.37, 22.1], [-1.63, 2.22, 22.03], [-2.98, 4.38, 21.2], [1.32, 8.0, 21.2], [-2.45, 2.67, 19.91], [-0.84, 0.88, 19.68], [0.5, 8.48, 19.14], [0.09, 2.74, 18.97], [-1.95, 6.24, 30.81], [0.34, 6.0, 30.88], [-1.04, 8.18, 30.21], [-0.63, 4.12, 29.97], [-0.44, 6.47, 28.68], [1.13, 4.72, 28.7], [-1.39, 4.5, 27.87], [2.02, 6.62, 27.79], [-1.98, 6.23, 26.52], [0.29, 6.05, 26.48], [-1.03, 8.2, 25.65], [-0.61, 4.15, 25.6], [-0.44, 6.47, 24.31], [1.13, 4.72, 24.26], [-1.39, 4.49, 23.43], [2.03, 6.63, 23.38], [-1.97, 6.21, 22.09], [0.3, 6.03, 22.0], [-1.03, 8.18, 21.23], [-0.6, 4.14, 21.12], [-0.46, 6.44, 19.85], [1.07, 4.74, 19.52], [-1.48, 4.41, 18.97], [1.98, 6.74, 19.04]], "largest_force_eV_per_A": 0.025}, "run_times": ["structure search with the learned potential PET-MAD and D3 (156 atoms): 273 s on 16 vCPUs (AMD EPYC).", "r²SCAN+rVV10 relaxation of a slab in our DFT code, 5 runs (60 to 156 atoms): 24 to 398 s each on 16 vCPUs (AMD EPYC).", "r²SCAN+rVV10 single point of a slab in our DFT code, 5 runs (60 to 156 atoms): 30 to 409 s each on 16 vCPUs (AMD EPYC, Intel Xeon)."]}